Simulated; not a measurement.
{"material": "amorphous SiO₂/largely crystalline HfO₂ with an oxide layer of Sr", "family": "dipole layers between amorphous silica and largely crystalline hafnia", "design": {"dopant": "Sr", "codopant": null, "share": 50}, "added_cations_1e14_per_cm2": {"Sr": 7.26}, "method": "Learned potentials made this structure. NEP89 quenched the two films, and PET-MAD relaxed them, and then, with every mass set to 25 u, melted the middle of the stack at 5000 K, held it at 3200 K for 4.5 ps, cooled it to 1400 K in 9 ps and then to 100 K, and relaxed it. r²SCAN at 500 eV (PAW, Γ point, dipole correction) then relaxed it for up to 12 steps, towards 0.12 eV/Å. Atoms tagged 0 stayed where the potentials put them, and those tagged 2 moved as one body. The undoped stacks' and crystalline oxides' values were calculated beforehand in the DFT code, with the same PAW files. A threshold shift is the vacuum step of a blank, which is the same stack with a layer of HfO₂, less this stack's.", "check_against_measurements": "This method missed its check: for six elements, differences between mean shifts were 0.32 V off, where 0.25 was allowed and predicting no change gives 0.44. That supports a large change's direction, and not its size. The other quantities are unchecked. Measured with Sr alone, in other stacks: the most negative of five caps of unknown dose (Kirsch et al., Applied Physics Letters, 2008), whose shifts were 0.25 to 0.6 V in size (Sivasubramani et al., VLSI Symposium 2007).", "limits": "There is no silicon channel, gate metal or fixed charge, and the layer was put at the interface by hand. The potentials have no explicit long-range electrostatics. PET-MAD's energies favour large dipoles more than r²SCAN's do, so it probably exaggerates differences between layers. The slab's free faces can set its gap. The melt's height is fixed by an assumed volume for each oxide, which the added thickness mostly repeats.", "note": "This is one small glass. Its step scatters from glass to glass by 0.6 to 1.2 V, depending on the layer, so only the mean of many is a prediction. A state's shares are as the DFT code divides it among the atoms, and another division would give other shares.", "zero_of_the_shifts": "The blank only adds HfO₂ to HfO₂, which should shift nothing, yet its vacuum step lies 0.26 ± 0.05 V from that of the stack with no layer, for an unknown cause. So the zero of these shifts is unsure by about that much, and those from the blank were mostly more negative than the measured ones.", "threshold_shift_of_all_cells_V": {"mean": -1.185, "standard_error": 0.085, "cells": 127, "mean_from_the_stack_with_no_layer": -0.909}, "r2SCAN": {"vacuum_step_hafnia_less_silica_eV": -0.543, "slab_gap_eV": 4.028, "highest_filled_state_shares": {"O": 0.95, "Si": 0.0, "Hf": 0.04, "Sr": 0.01}, "lowest_empty_state_shares": {"O": 0.65, "Si": 0.12, "Hf": 0.05, "Sr": 0.18}, "threshold_shift_V": -1.147, "largest_force_left_eV_per_angstrom": 0.114, "dopants": {"Sr": {"effective_coordination_number": 5.12, "oxygen_bond_angstrom": 2.543, "share_of_its_oxygens_on_Si": 0.34, "share_of_its_oxygens_on_Hf": 0.72}}, "Si_O_Si_bridges": 44, "oxygens_on_one_Si": 8, "O_O_bonds": 0}, "structure_from_the_learned_potentials": {"cell_angstrom": [10.5, 10.5, 29.0], "elements": "O O O O O O O O O Si O O Si Si O Si Si Si O O O O O O O Si O O O O O Si O O O O O O O O O O Si Si Si O Si O O O Si O O O Si Si O O Si Si Si O Si O Si Si O O Si O Si Si O Hf O O O O O O O Hf Hf O O O Hf Hf O Hf O O O Hf Hf O Hf O O O Hf O O O O O O Hf O O O O Hf O O Hf O Hf Hf O O O O Hf O Hf O O O O O Hf O Hf Hf O Hf Hf O Hf O Hf O O O Sr Sr O O Sr O O Sr Sr O Sr Sr O O Sr", "tags": "1001000100101011101011011101100011011110001100100000001011101111101100002221211212211121211222111111121212112122211111221221121112222212212221221111111111111111", "positions_angstrom": [[6.102, 0.119, 10.67], [7.977, 2.748, 6.936], [0.426, 9.484, 7.518], [3.296, 1.116, 12.188], [2.584, 2.646, 5.808], [4.185, 0.449, 6.27], [9.515, 9.741, 5.332], [1.635, 5.35, 9.98], [2.039, 4.202, 7.835], [7.746, 1.691, 8.131], [1.444, 10.258, 11.088], [6.371, 1.012, 7.675], [2.951, 10.048, 11.763], [0.568, 9.525, 5.892], [7.901, 7.167, 12.372], [5.288, 5.004, 9.703], [1.592, 6.28, 11.355], [9.56, 9.828, 8.306], [7.699, 1.467, 12.161], [1.297, 8.131, 5.394], [8.339, 6.289, 10.16], [3.913, 9.394, 10.586], [8.597, 4.931, 5.694], [10.06, 8.863, 12.373], [7.645, 2.289, 9.632], [4.274, 6.494, 12.907], [0.085, 3.268, 6.306], [4.808, 3.806, 10.695], [5.818, 6.021, 10.87], [8.351, 9.051, 7.55], [9.152, 0.88, 8.136], [5.559, 10.349, 6.928], [5.335, 2.595, 12.902], [0.716, 5.866, 12.6], [2.138, 6.81, 7.57], [1.161, 7.714, 10.681], [9.737, 9.46, 9.864], [7.25, 3.926, 11.778], [4.463, 9.846, 16.064], [9.245, 4.48, 8.278], [2.243, 1.184, 7.961], [7.773, 6.522, 7.646], [8.642, 8.42, 13.076], [6.69, 0.234, 12.18], [9.147, 3.828, 6.77], [1.614, 5.299, 5.512], [5.644, 3.945, 12.124], [8.038, 7.598, 5.309], [1.598, 0.23, 5.559], [6.657, 4.666, 8.905], [1.607, 3.85, 6.316], [4.051, 5.562, 8.828], [10.165, 6.702, 6.674], [6.602, 9.758, 5.788], [8.149, 2.662, 11.139], [1.216, 6.734, 6.235], [3.851, 1.758, 14.889], [6.521, 8.27, 10.146], [5.373, 9.389, 9.822], [2.69, 1.112, 6.391], [7.103, 7.015, 10.97], [3.574, 6.907, 14.359], [0.344, 9.054, 10.968], [5.414, 0.147, 13.302], [4.343, 1.464, 13.411], [8.066, 5.465, 8.826], [5.043, 5.063, 13.162], [9.702, 2.949, 11.264], [8.619, 6.443, 6.273], [5.19, 9.317, 8.159], [2.451, 5.576, 8.583], [8.099, 9.102, 5.939], [5.492, 3.894, 21.874], [4.022, 7.394, 23.261], [2.727, 2.147, 23.636], [6.9, 2.169, 20.07], [5.169, 9.144, 23.687], [6.844, 5.719, 20.04], [4.9, 3.251, 17.55], [8.022, 3.895, 21.684], [5.945, 7.826, 15.578], [6.609, 5.644, 22.165], [1.358, 2.147, 22.161], [1.399, 2.184, 19.967], [1.598, 5.485, 19.982], [5.293, 7.73, 12.696], [1.359, 9.146, 22.159], [3.245, 7.002, 19.417], [10.42, 2.144, 23.688], [3.224, 0.358, 19.602], [7.252, 8.067, 17.779], [2.728, 9.149, 23.634], [2.726, 5.65, 23.635], [4.022, 0.394, 23.264], [0.604, 5.488, 17.66], [3.039, 0.976, 17.765], [5.867, 3.836, 19.282], [4.029, 8.992, 19.23], [0.214, 9.668, 16.901], [7.987, 4.424, 15.128], [4.72, 8.736, 14.377], [2.772, 7.396, 21.677], [1.541, 9.473, 19.933], [5.167, 5.643, 23.687], [8.751, 1.25, 18.137], [7.977, 5.647, 23.64], [7.381, 4.058, 18.064], [4.879, 1.39, 16.722], [0.242, 3.896, 21.875], [6.661, 9.026, 20.117], [0.243, 7.396, 21.874], [10.421, 9.146, 23.687], [9.273, 7.395, 23.267], [9.642, 6.822, 18.55], [2.222, 4.234, 17.606], [8.188, 3.029, 16.451], [1.77, 7.287, 18.085], [0.29, 8.699, 18.556], [4.021, 3.893, 23.265], [8.022, 0.396, 21.682], [9.099, 9.268, 19.499], [7.978, 2.147, 23.642], [8.024, 7.394, 21.682], [2.752, 3.682, 19.52], [4.218, 5.141, 19.625], [6.61, 2.146, 22.167], [4.436, 6.918, 17.772], [0.294, 6.003, 15.834], [3.174, 6.349, 11.745], [2.772, 0.396, 21.678], [5.494, 0.396, 21.874], [9.275, 0.394, 23.265], [0.244, 0.396, 21.87], [1.357, 5.647, 22.161], [5.364, 8.67, 17.535], [5.169, 2.144, 23.691], [6.61, 9.145, 22.164], [7.566, 0.293, 19.421], [5.496, 7.394, 21.873], [9.272, 3.895, 23.268], [7.978, 9.148, 23.639], [7.915, 7.45, 19.564], [2.77, 3.896, 21.68], [10.419, 5.646, 23.689], [5.961, 0.179, 18.109], [8.129, 6.539, 16.104], [8.536, 10.374, 15.92], [2.898, 9.234, 13.153], [7.573, 9.606, 12.903], [4.128, 5.132, 16.198], [9.965, 3.862, 17.564], [9.036, 8.227, 14.595], [0.79, 1.71, 17.122], [9.807, 4.045, 13.638], [9.619, 2.051, 15.386], [1.064, 7.782, 14.51], [1.202, 2.311, 9.662], [6.721, 1.683, 15.959], [4.168, 2.248, 19.899], [9.278, 3.233, 19.723]]}, "structure_after_r2SCAN": {"cell_angstrom": [10.5, 10.5, 29.0], "elements": "O O O O O O O O O Si O O Si Si O Si Si Si O O O O O O O Si O O O O O Si O O O O O O O O O O Si Si Si O Si O O O Si O O O Si Si O O Si Si Si O Si O Si Si O O Si O Si Si O Hf O O O O O O O Hf Hf O O O Hf Hf O Hf O O O Hf Hf O Hf O O O Hf O O O O O O Hf O O O O Hf O O Hf O Hf Hf O O O O Hf O Hf O O O O O Hf O Hf Hf O Hf Hf O Hf O Hf O O O Sr Sr O O Sr O O Sr Sr O Sr Sr O O Sr", "tags": "1001000100101011101011011101100011011110001100100000001011101111101100002221211212211121211222111111121212112122211111221221121112222212212221221111111111111111", "positions_angstrom": [[6.167, 0.074, 10.626], [7.977, 2.748, 6.936], [0.426, 9.484, 7.518], [3.329, 1.129, 12.044], [2.584, 2.646, 5.808], [4.185, 0.449, 6.27], [9.515, 9.741, 5.332], [1.612, 5.343, 9.954], [2.039, 4.202, 7.835], [7.746, 1.691, 8.131], [1.436, 10.277, 11.007], [6.371, 1.012, 7.675], [2.945, 10.059, 11.668], [0.568, 9.525, 5.892], [7.905, 7.132, 12.357], [5.284, 4.98, 9.688], [1.608, 6.296, 11.311], [9.56, 9.828, 8.306], [7.755, 1.439, 12.114], [1.297, 8.131, 5.394], [8.334, 6.286, 10.155], [3.917, 9.404, 10.516], [8.597, 4.931, 5.694], [10.091, 8.84, 12.326], [7.648, 2.296, 9.62], [4.304, 6.475, 12.803], [0.085, 3.268, 6.306], [4.816, 3.766, 10.661], [5.824, 5.964, 10.87], [8.351, 9.051, 7.55], [9.152, 0.88, 8.136], [5.559, 10.349, 6.928], [5.377, 2.571, 12.855], [0.744, 5.898, 12.558], [2.138, 6.81, 7.57], [1.207, 7.729, 10.618], [9.722, 9.434, 9.851], [7.277, 3.907, 11.728], [4.346, 9.713, 15.937], [9.245, 4.48, 8.278], [2.243, 1.184, 7.961], [7.773, 6.522, 7.646], [8.687, 8.372, 13.023], [6.752, 0.206, 12.134], [9.147, 3.828, 6.77], [1.614, 5.299, 5.512], [5.68, 3.922, 12.076], [8.038, 7.598, 5.309], [1.598, 0.23, 5.559], [6.657, 4.666, 8.905], [1.607, 3.85, 6.316], [4.051, 5.562, 8.828], [10.165, 6.702, 6.674], [6.602, 9.758, 5.788], [8.19, 2.659, 11.119], [1.216, 6.734, 6.235], [3.792, 1.688, 14.74], [6.508, 8.213, 10.09], [5.392, 9.364, 9.805], [2.69, 1.112, 6.391], [7.081, 6.993, 10.971], [3.613, 6.9, 14.248], [0.362, 9.046, 10.926], [5.431, 0.123, 13.196], [4.362, 1.435, 13.284], [8.066, 5.465, 8.826], [5.042, 5.031, 13.111], [9.746, 2.939, 11.214], [8.619, 6.443, 6.273], [5.19, 9.317, 8.159], [2.451, 5.576, 8.583], [8.099, 9.102, 5.939], [5.474, 3.728, 21.582], [4.004, 7.229, 22.969], [2.709, 1.982, 23.344], [6.902, 2.014, 19.782], [5.151, 8.978, 23.395], [6.839, 5.561, 19.748], [4.843, 3.115, 17.351], [8.004, 3.73, 21.392], [6.074, 7.91, 15.338], [6.591, 5.478, 21.873], [1.34, 1.982, 21.869], [1.356, 2.053, 19.681], [1.585, 5.321, 19.662], [5.314, 7.708, 12.549], [1.341, 8.98, 21.867], [3.226, 6.821, 19.123], [10.402, 1.978, 23.396], [3.265, 0.174, 19.365], [7.272, 7.897, 17.535], [2.71, 8.983, 23.342], [2.708, 5.485, 23.343], [4.004, 0.228, 22.972], [0.59, 5.298, 17.398], [3.008, 0.861, 17.568], [5.884, 3.711, 19.042], [4.03, 8.802, 18.992], [0.238, 9.463, 16.627], [7.977, 4.257, 14.873], [4.728, 8.735, 14.23], [2.754, 7.23, 21.385], [1.549, 9.288, 19.647], [5.149, 5.478, 23.395], [8.744, 1.078, 17.883], [7.958, 5.481, 23.348], [7.358, 3.905, 17.779], [4.842, 1.26, 16.544], [0.224, 3.731, 21.583], [6.656, 8.858, 19.817], [0.225, 7.231, 21.582], [10.402, 8.98, 23.395], [9.255, 7.23, 22.975], [9.65, 6.643, 18.285], [2.202, 4.048, 17.308], [8.166, 2.855, 16.185], [1.772, 7.116, 17.744], [0.296, 8.514, 18.293], [4.003, 3.728, 22.973], [8.004, 0.23, 21.39], [9.113, 9.101, 19.226], [7.96, 1.982, 23.35], [8.006, 7.229, 21.39], [2.762, 3.485, 19.225], [4.198, 4.988, 19.348], [6.592, 1.98, 21.875], [4.448, 6.769, 17.477], [0.268, 5.79, 15.559], [3.2, 6.316, 11.649], [2.754, 0.231, 21.386], [5.476, 0.23, 21.582], [9.257, 0.229, 22.973], [0.225, 0.23, 21.578], [1.339, 5.482, 21.869], [5.382, 8.531, 17.342], [5.151, 1.979, 23.399], [6.592, 8.98, 21.872], [7.573, 0.135, 19.183], [5.478, 7.229, 21.581], [9.254, 3.73, 22.976], [7.96, 8.983, 23.347], [7.943, 7.283, 19.298], [2.752, 3.73, 21.388], [10.401, 5.48, 23.397], [5.932, 0.045, 17.898], [8.088, 6.372, 15.858], [8.464, 10.199, 15.739], [2.892, 9.249, 13.048], [7.623, 9.581, 12.884], [4.077, 4.949, 15.947], [9.94, 3.688, 17.296], [9.096, 8.125, 14.524], [0.759, 1.522, 16.907], [9.976, 4.025, 13.61], [9.605, 1.875, 15.166], [1.105, 7.817, 14.618], [1.241, 2.322, 9.693], [6.667, 1.528, 15.73], [4.167, 2.067, 19.676], [9.281, 3.07, 19.458]]}, "run_times": ["melt and quench of 2 cells with the learned potential PET-MAD, 64 runs (160 atoms): 2,060 to 5,392 s each on 4 vCPUs (AMD EPYC, Intel Xeon).", "r²SCAN relaxation, 127 runs (160 atoms): 83 to 706 s each on 16 vCPUs (AMD EPYC, Intel Xeon).", "HSE06 single point, 4 runs (160 atoms): 406 to 810 s each on 16 vCPUs (AMD EPYC, Intel Xeon)."]}